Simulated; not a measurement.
{"formula": "RbTl2VSe4", "space_group": "I-42m", "property": "Bader charges", "method": {"name": "r²SCAN+rVV10, with Bader's analysis of the density", "program": "our DFT code", "known_error": "In our tests on over 100 crystals, our DFT code's and VASP's mean charges of an element differed by 0.01 e in the median, and by about 0.3 e at most, in perchlorates, where our DFT code's match a calculation with all the electrons."}, "notes": ["A Bader charge is not an oxidation state: in a salt it's usually smaller, and in an alloy it also counts how the atoms share the space.", "Our own script averages the atoms' charges, and gives any maximum of the density on a bond between two like atoms of a non-metal or metalloid to those atoms.", "The values leave out spin–orbit coupling.", "The remaining notes are on the crystal's structure and ground state.", "The gap in r²SCAN+rVV10 is typically 20 to 30% too narrow, by our tests."], "structure": {"cell": {"a": 7.707, "c": 8.123}, "sites": [["Rb", "2a", 0, 0, 0], ["Tl", "4c", 0, 0.5, 0], ["V", "2b", 0, 0, 0.5], ["Se", "8i", 0.1752, 0.1752, 0.3456]], "relaxed_in": "r²SCAN+rVV10", "starting_structure": "a calculated one from the Open Quantum Materials Database"}, "values": {"mean_charges_e": {"Rb": 0.8, "Tl": 0.54, "V": 1.43, "Se": -0.83}, "mean_basin_volumes_Å3": {"Rb": 26.4, "Tl": 30.8, "V": 10.9, "Se": 35.6}}, "ground_state": {"method": "r²SCAN+rVV10", "program": "our DFT code", "energy_above_hull_meV_per_atom": 6, "magnetic_order": "none"}, "run_times": {"this_property": ["Our DFT code, r²SCAN+rVV10 single point with Bader charges (8 atoms, 192 k-points): 38 s on 4 vCPUs (Intel Xeon)."]}}